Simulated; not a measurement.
{"formula": "Hf6C", "space_group": "P-31m", "property": "orbital make-up of the electronic states", "method": {"name": "r²SCAN, with Löwdin's projections of the states", "program": "our DFT code", "known_error": "In our tests on 61 crystals, our DFT code and VASP agreed within 0.05 eV on a centre and 1 point on a share nine times in ten, but another choice of orbitals often changes a share by 10 to 60% of itself, and typically moves a centre by 0.1 eV, or by 0.3 for an early metal's d and 0.7 for a metal's p."}, "notes": ["Our DFT code projects the states on free atoms' orbitals, made orthogonal by Löwdin's method, and our own script averages over energy, so counts and shares are approximate.", "A shell's centre is the mean energy of the middle 80% of its filled states, over all its element's atoms, and its marks are the means around their 10% and 90% points. Its count includes its share of the bonds, so a formally empty shell has one too.", "Energies are from the Fermi level, and states are counted down to −17 eV. A shell may have gaps between its marks, so its centre is a mean and needn't be a level. Weight in a distant band can pull a mark far out, and the centre too.", "Densities of states are of both spins, and are converged to about 5%, except beside narrow peaks and in dips. Those at the Fermi level are averaged over about 0.1 eV, so beside a steep edge they take in its tail.", "The rest of the states lies in shells that aren't named, such as most elements' outer s, or in no orbital, as between the atoms. Most metals' empty p shells aren't projected on, so their neighbours' counts and shares take in part of that weight.", "These states are calculated without spin–orbit coupling, which would split Hf 5d."], "values": {"filled_shells": {"Hf 5d": {"electrons_per_atom": 2.9, "centre_eV": -1.6, "lower_mark_eV": -4.3, "upper_mark_eV": -0.4}, "C 2p": {"electrons_per_atom": 3.4, "centre_eV": -3.34, "lower_mark_eV": -4.9, "upper_mark_eV": -1.1}}, "states_at_the_fermi_level_per_eV_per_atom": 0.53, "mean_states_per_eV_per_atom_in_ranges_from_the_fermi_level": {"−1.5 to 0 eV": 1.12, "−0.3 to 0 eV": 0.71, "0 to 0.3 eV": 0.51, "0 to 1.5 eV": 0.76}, "shares_at_the_fermi_level_percent": {"Hf 5d": 84, "C 2p": 2, "the rest": 14}, "states_at_the_fermi_level_per_eV_per_atom_of_its_element": {"Hf 5d": 0.52, "C 2p": 0.067}}, "structure": {"cell": {"a": 5.597, "c": 5.202}, "sites": [["Hf", "6k", 0.3264, 0, 0.2549], ["C", "1a", 0, 0, 0]], "relaxed_in": "r²SCAN", "starting_structure": "a calculated one, made by putting other elements into a structure from the Materials Project or the Crystallography Open Database and relaxing it with the learned potential PET-OMat"}, "ground_state": {"method": "r²SCAN", "program": "our DFT code", "energy_above_hull_meV_per_atom": 51, "magnetic_order": "none"}, "notes_on_the_results": {"notes": ["Within 1.5 eV of the Fermi level the density of states, per eV and atom and averaged over about 0.1 eV, is highest (1.51) at −1.05 eV. It stays above half of that from −1.68 to −0.18 eV, which reaches beyond those 1.5 eV. Within 1.5 eV of the Fermi level it is lowest (0.50) at +0.05 eV."]}, "run_times": {"this_property": ["Our DFT code, r²SCAN single point with density of states (7 atoms, 448 k-points, 2,548-point k-mesh for the density of states): 27 s on 16 vCPUs (AMD EPYC)."]}}